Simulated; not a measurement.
{"formula": "CaLaPtZn", "space_group": "Amm2", "property": "electron–phonon coupling and superconductivity", "method": {"name": "Harmonic phonons and their coupling to the electrons by linear response in PBEsol, with spin–orbit coupling, and then the isotropic Eliashberg equations, with an assumed μ* of 0.13, the conventional value (arXiv:cond-mat/9604124), which we take at the phonons' root mean square energy", "program": "dft", "known_error": "In our tests on 11 heavy superconductors it gave 0.4 to 3.4 times the measured transition temperatures, and typically 0.8 times."}, "notes": ["The mesh of phonons stands for a supercell 11 Å wide. The electrons' smearing of 0.4 eV, with which the phonons were calculated, can hide a weak charge-density wave. For the sums over the Fermi surface, the phonons and their coupling were interpolated onto a much denser mesh.", "Our own script gets the gap at 0 K, which is Δ and not 2Δ, from the isotropic transition by Mitrović's fit, the coherence length from that gap, and the penetration depth from λ and the plasma energy, as means over directions for a crystal without defects.", "It's in PBEsol since we don't run r²SCAN's linear response with spin–orbit coupling."], "caution": "Some of these results are doubtful; see the notes after them.", "values": {"electron_phonon_coupling_lambda": 0.57, "lambda_by_the_element_that_moves": {"Ca": 0.08, "La": 0.14, "Pt": 0.24, "Zn": 0.11}, "three_lowest_branches_share_of_lambda_percent": 56, "most_strongly_coupled_share_of_the_zone_that_gives_half_of_lambda_percent": 28, "superconducting_temperature_K": 1.1, "superconducting_temperature_at_other_mu_star_K": {"0.10": 1.7, "0.16": 0.66}, "superconducting_temperature_anisotropic_K": 1.8, "superconducting_temperature_by_mcmillans_formula_K": 1.3, "superconducting_temperature_by_allen_and_dynes_formula_K": 1.3, "superconducting_gap_meV": 0.17, "gap_spread_percent": 120, "london_penetration_depth_nm": 82, "coherence_length_nm": 290, "sommerfeld_coefficient_with_phonon_enhancement_mJ_per_K2_per_mol_of_formula_units": 9.6, "states_of_both_spins_at_fermi_level_per_eV_per_atom": 0.65, "plasma_energy_eV": 3.0, "root_mean_square_fermi_speed_1e6_m_per_s": 0.36, "coupling_weighted_logarithmic_mean_phonon_energy_meV": 8.4, "coupling_weighted_root_mean_square_phonon_energy_meV": 11, "lambda_times_mean_square_phonon_energy_meV2": 75, "phonon_energy_below_which_half_of_lambda_lies_meV": 8.2, "highest_phonon_energy_meV": 24}, "structure": {"cell": {"a": 4.216, "b": 4.14, "c": 11.612}, "sites": [["Ca", "2a", 0, 0, 0], ["La", "2b", 0.5, 0, 0.2808], ["Pt", "2a", 0, 0, 0.7212], ["Zn", "2b", 0.5, 0, 0.5735]], "relaxed_in": "r²SCAN", "starting_structure": "a calculated one from the Alexandria database"}, "ground_state": {"method": "r²SCAN", "program": "dft", "energy_above_hull_meV_per_atom": 16, "magnetic_order": "none"}, "notes_on_the_results": {"notes": ["The values aren't for the structure given, but for the one to which it relaxes again in PBEsol without spin–orbit coupling, where its volume is 3.6% smaller.", "The anisotropic transition temperature is from equations that let the gap vary over the Fermi surface, and follow the density of states away from the Fermi level. At a quarter of that temperature, the middle 90% of the states at the Fermi level have gaps of 0.09 to 0.35 meV, a spread of 117% of their mean.", "With an eighth of the points on the mesh for the Fermi surface, λ comes out within 1%, and the transition within 0.1 K. The density of states on the mesh for the Fermi surface is 9% above the converged one, so λ is probably about as much too high. The figure that is given for the states at the Fermi level is the converged one, and not the mesh's. There were 2 runs, in which the phonons' mesh, the k-points and the Fermi surface's mesh stood for supercells of the following widths. At 11, 34 and 91 Å, the Fermi surface wasn't well resolved, and λ was 0.57. The run at 11, 34 and 137 Å gave this result. The phonons' own mesh wasn't refined. The phonons were calculated directly at none of the wavevectors that would double the primitive cell, so an instability there could be missed."]}, "run_times": {"this_property": ["PBEsol single point (4 atoms, 120 k-points): 6 s on 4 vCPUs (Intel Xeon).", "PBEsol relaxation (4 atoms, 420 k-points, 5 steps): 18 s on 4 vCPUs (Intel Xeon).", "PBEsol relaxation (4 atoms, 2,112 k-points, 5 steps): 24 s on 16 vCPUs (Intel Xeon).", "PBEsol+SOC DFPT electron–phonon coupling with its ground state, Boltzmann resistivity and Eliashberg equations, 2 runs (4 atoms, 405 k-points, 15-point q-mesh): 84 min (7,680-point fine k- and q-mesh) and 99 min (25,920-point fine k- and q-mesh) on 60 vCPUs (Intel Xeon).", "Together these used 184 vCPU-hours."]}}